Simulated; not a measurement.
{"formula": "AgMnF6", "space_group": "I4/mmm", "property": "electric field gradients and quadrupole couplings", "method": {"name": "r²SCAN+U (U = 1.7 eV on Mn)", "program": "dft", "known_error": "In our tests on 74 crystals, none a known magnet or with a U, 83 quadrupole couplings lay typically 10% from the measured ones, but small ones can be far off, and in four salts with nearly degenerate d orbitals Fe's Mössbauer splittings were mostly 1.6 to 3 times too large."}, "notes": ["The gradients are for atoms at rest. Vzz is the tensor's principal value of largest size. A coupling is the size of eQVzz/h, for the isotope's tabulated quadrupole moment Q (Stone, IAEA, INDC(NDS)-0833, 2021). A site's number counts its element's sites in the structure's order.", "The gradients are those of the magnetic state, whose order, uneven filling of the orbitals or slight distortion can give a site a gradient or an asymmetry that the structure's symmetry forbids. Where it makes a site's atoms differ, the largest is given. An NQR line leaves out the hyperfine field of that order, which would split it.", "The remaining notes are on the crystal's structure and ground state.", "r²SCAN+U can choose the wrong magnetic order, or give one to a crystal that really has none."], "caution": "The crystal's structure or ground state is in some doubt; see the notes after the results.", "values": {"sites": {"Ag": {"Vzz_1e21_V_per_m2": -27.6, "asymmetry": 0.0}, "Mn": {"Vzz_1e21_V_per_m2": -6.12, "asymmetry": 0.0, "Vzz_axis": "along c (towards a neighbouring F)", "isotope": "55Mn", "quadrupole_coupling_size_MHz": 48.9, "highest_NQR_line_MHz": 14.7}, "F1": {"Vzz_1e21_V_per_m2": 16.5, "asymmetry": 0.0}, "F2": {"Vzz_1e21_V_per_m2": 21.4, "asymmetry": 0.04}}}, "structure": {"cell": {"a": 5.533, "c": 8.3}, "sites": [["Ag", "2a", 0, 0, 0], ["Mn", "2b", 0, 0, 0.5], ["F", "4e", 0, 0, 0.2845], ["F", "8h", 0.2661, 0.2661, 0]], "relaxed_in": "r²SCAN+U (U = 1.7 eV on Mn)", "starting_structure": "a calculated one from the Alexandria database"}, "ground_state": {"method": "r²SCAN+U", "program": "dft", "energy_above_hull_meV_per_atom": 58, "magnetic_order": "antiferromagnetic"}, "notes_on_the_results": {"notes": ["By Löwdin's projections, Mn's d orbitals hold 4.74 electrons, and dxy + dx²−y² − (dxz + dyz)/2 − dz² is −0.09, with z along the axis of Vzz. These counts move charge from anions to cations, so they compare only between sites with like neighbours, and to about 0.03 electron. A positive imbalance makes Vzz more positive, but uneven p orbitals, which aren't counted, often outweigh it.", "The remaining notes are on the crystal's structure and ground state.", "The crystal's relaxation began in space group Fm-3m with 8 atoms in the primitive cell, and didn't keep that symmetry.", "The crystal lies 58 meV per atom above another structure of this formula, one from our own calculations in space group P-1.", "Against the structure on which the magnetic orders were first compared, the lowest one's relaxation strains the crystal by up to 3.1% and shifts atoms by up to 0.09 Å.", "The electrons with a U may settle in several states, and this is the lowest that a search found in this cell.", "The crystal has moments on Ag, which has no U, and in our tests on such compounds so narrow a gap in r²SCAN+U was typically a seventh of HSE06's."]}, "run_times": {"this_property": ["r²SCAN+U single point with electric field gradients (16 atoms, 150 k-points, spin-polarised): 24 s on 16 vCPUs (AMD EPYC).", "r²SCAN+U single point (16 atoms, 150 k-points, spin-polarised): 24 s on 16 vCPUs (AMD EPYC).", "Together these used 13 vCPU-minutes."]}}